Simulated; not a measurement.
{"formula": "SbS2", "space_group": "C2/m", "property": "surface energy and band edges", "of": {"face": "(1 1 0)", "termination": "Sb, with SbS at 0.22 Å beneath it as cut"}, "method": {"name": "r²SCAN+rVV10 on a slab, with HSE06 for the band edges that are marked so", "program": "dft", "known_error": "In our tests on ten faces, ionisation energies were on average 0.4 eV off in HSE06 and 0.8 in r²SCAN, and up to 1.1 and 1.7 too low (MgO), and seven faces' affinities 0.3 and 0.4 eV off on average, and up to 0.9 and 1.2; the surface energy is untested."}, "notes": ["Layers, chains or molecules can stay where the learned potential left them, with forces under the limit, so the outer atoms' moves are unsure.", "The cut breaks 10.4 Sb–S (2.72 to 2.79 Å) bonds per nm², for the two new faces together.", "The slab is bare and stoichiometric. A learned potential (PET-OMat) chose its cut and starting positions, from which r²SCAN+rVV10 relaxed it, with its middle held. A reconstruction may have been missed.", "The values leave out spin–orbit coupling.", "The remaining notes are on the crystal's structure and ground state.", "The gap in r²SCAN+rVV10 is typically 20 to 30% too narrow, by our tests."], "structure": {"cell": {"a": 15.302, "b": 3.91, "c": 11.586, "beta": 124.03}, "sites": [["Sb", "4i", 0.1174, 0, 0.4148], ["Sb", "4i", 0.1868, 0, 0.0783], ["S", "4i", 0.168, 0, 0.8527], ["S", "4i", 0.2874, 0, 0.6442], ["S", "4i", 0.4187, 0, 0.4486], ["S", "4i", 0.4686, 0, 0.0597]], "relaxed_in": "r²SCAN+rVV10", "starting_structure": "a calculated one from the Open Quantum Materials Database", "slab": {"atoms": 72, "thickness_A": 22.4, "surface_cell": {"a": 7.9, "b": 9.87, "gamma": 99.4}}}, "values": {"surface_energy_J_per_m2": 0.41, "ionisation_energy_eV": 4.96, "electron_affinity_eV": 3.66, "ionisation_energy_hse06_eV": 5.18, "electron_affinity_hse06_eV": 3.46, "gap_at_face_eV": 1.3, "tensile_surface_stress_averaged_over_directions_N_per_m": 0.2, "outer_atoms_move_out_from_slab_middle_A": {"Sb": -0.32}}, "ground_state": {"method": "r²SCAN+rVV10", "program": "dft", "energy_above_hull_meV_per_atom": 7, "magnetic_order": "none"}, "run_times": {"this_property": ["The learned potential PET-OMat, first guess at the structure, which DFT may not use (12 atoms): 11 s on 4 vCPUs (AMD EPYC).", "The learned potential PET-OMat, screening and relaxations of candidate slabs, 3 runs (at most 128 atoms): from 81 s (1 face) to 5.3 min (17 faces) on 16 vCPUs (AMD EPYC), summing to 8.6 min.", "r²SCAN+rVV10 single point, 9 runs (cell with vacuum): from 12 s (48 atoms, 4 k-points) to 29 s (72 atoms, 9 k-points) on 16 vCPUs (AMD EPYC), summing to 2.8 min.", "r²SCAN+rVV10 single point, 4 runs: from 9 s (12 atoms, 63 k-points) to 24 s (24 atoms, 8 k-points, cell with vacuum) on 4 vCPUs, summing to 54 s.", "r²SCAN+rVV10 relaxation in a fixed cell (24 atoms, 15 k-points, cell with vacuum, 6 steps): 75 s on 4 vCPUs (Intel Xeon 6975P-C).", "r²SCAN+rVV10 relaxation in a fixed cell, 5 runs (cell with vacuum): from 27 s (36 atoms, 15 k-points, 4 steps) to 57 s (72 atoms, 6 k-points, 8 steps) on 16 vCPUs (AMD EPYC), summing to 3.5 min.", "r²SCAN+rVV10 single point with band energies, 3 runs (cell with vacuum): from 42 s (36 atoms, 18 k-points, bands at 35 k-points) to 79 s (72 atoms, 9 k-points, bands at 14 k-points) on 16 vCPUs, summing to 3.2 min.", "r²SCAN+rVV10 single point with band energies, 2 runs (12 atoms, bands at 1 k-point): 10 s (36 k-points) and 12 s (54 k-points) on 4 vCPUs (AMD EPYC).", "HSE06 single point with band energies (12 atoms, 54 k-points, bands at 5 k-points): 48 s on 16 vCPUs (Intel Xeon).", "HSE06 single point, 3 runs (cell with vacuum): from 36 s (24 atoms, 8 k-points) to 98 s (48 atoms, 4 k-points) on 16 vCPUs (AMD EPYC), summing to 3.4 min.", "Together these used 6.1 vCPU-hours.", "These runs were for 3 cuts of its faces together."]}}